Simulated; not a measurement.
{"formula": "V2MnFe", "space_group": "P4/mmm", "property": "electric field gradients and quadrupole couplings", "method": {"name": "r²SCAN", "program": "dft", "known_error": "In our tests on 74 crystals, none a known magnet or with a U, 83 quadrupole couplings lay typically 10% from the measured ones, but small ones can be far off, and in four salts with nearly degenerate d orbitals Fe's Mössbauer splittings were mostly 1.6 to 3 times too large."}, "notes": ["The gradients are for atoms at rest. Vzz is the tensor's principal value of largest size. A coupling is the size of eQVzz/h, for the isotope's tabulated quadrupole moment Q (Stone, IAEA, INDC(NDS)-0833, 2021).", "The gradients are those of the magnetic state, whose order, uneven filling of the orbitals or slight distortion can give a site a gradient or an asymmetry that the structure's symmetry forbids. Where it makes a site's atoms differ, the largest is given. An NQR line leaves out the hyperfine field of that order, which would split it.", "The remaining notes are on the crystal's structure and ground state.", "r²SCAN puts the magnetic metals Cr, Fe and Co too low in energy beside many of their compounds, so one that has been made can seem unstable, most of all where that element is among its competing phases.", "r²SCAN can give a metal moments that are too large, or that the real one lacks, and can choose the wrong order.", "r²SCAN's large moments on V made several metals' volumes over 5% too large in our tests."], "caution": "Some of these results are doubtful; see the notes after them.", "values": {"sites": {"V": {"Vzz_1e21_V_per_m2": -0.02}, "Mn": {"Vzz_1e21_V_per_m2": 0.21, "asymmetry": 0.0, "isotope": "55Mn", "quadrupole_coupling_size_MHz": 1.67, "highest_NQR_line_MHz": 0.501}, "Fe": {"Vzz_1e21_V_per_m2": -0.13, "asymmetry": 0.0}}}, "structure": {"cell": {"a": 2.98, "c": 5.973}, "sites": [["V", "2g", 0, 0, 0.2538], ["Mn", "1c", 0.5, 0.5, 0], ["Fe", "1d", 0.5, 0.5, 0.5]], "relaxed_in": "r²SCAN", "starting_structure": "a calculated one from the Alexandria database"}, "ground_state": {"method": "r²SCAN", "program": "dft", "energy_above_hull_meV_per_atom": 15, "magnetic_order": "ferrimagnetic"}, "notes_on_the_results": {"notes": ["By Löwdin's projections, V's d orbitals hold 3.94 electrons, and dxy + dx²−y² − (dxz + dyz)/2 − dz² is −0.01, with z along the axis of Vzz. These counts move charge from anions to cations, so they compare only between sites with like neighbours, and to about 0.03 electron. A positive imbalance makes Vzz more positive, but uneven p orbitals, which aren't counted, often outweigh it.", "At Mn and Fe, a coarser mesh of k-points may change the gradient by up to a quarter, or by 0.04 × 10²¹ V/m² where it is small.", "At V the asymmetry comes out as 0.00, with Vzz along c, and 51V's coupling and highest NQR line as 0.023 and 0.005 MHz. Only Vzz is given as a value, and it shows only that the gradient is near zero, since in a metal so small a one may be mostly the k-mesh's noise."]}, "run_times": {"this_property": ["r²SCAN single point with electric field gradients, 2 runs (4 atoms, spin-polarised): 36 s (7,200 k-points) and 90 s (18,772 k-points) on 16 vCPUs (AMD EPYC).", "r²SCAN single point (4 atoms, 3,872 k-points, spin-polarised): 85 s on 4 vCPUs (AMD EPYC).", "Together these used 39 vCPU-minutes."]}}